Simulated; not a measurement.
{"series": "surface segregation, as the crystal changes (dopant: Al; face: (110); cover: Cl)", "what_changes": "the crystal", "about": "These values are gathered from the members' own records, and the series may have further members that aren't given here. A pair of members is compared in the methods that have both. The methods disagree on it if two put it in opposite orders, each by more than any stated margin, and it's otherwise too close to tell if one is within that margin. Signs are counted likewise. A percentage is null where the mean size is within the margin. Agreement between methods doesn't show that they're right.", "quantities": [{"quantity": "the segregation energy from a deep layer to the lowest site in the outermost layer of the atoms that it replaces, with any cover left in place, in eV", "methods_and_checks": ["Plane-wave PAW DFT on slabs in the DFT code, with no zero-point terms. The structures were relaxed with r²SCAN+rVV10, and any other method is a single point on those. This sort of step missed our check against measurements. Against 6 measured segregation enthalpies on Si(001) and Ge(001), r²SCAN+rVV10 was off by 0.29 eV on average (53% of their mean size), and too low in 4. On the same structures the error was 0.30 eV (53%) in HSE06-D3(BJ), 0.26 eV (47%) in rev-vdW-DF2, 0.28 eV (51%) in RPBE. Of 9 differences over 0.3 eV between those cases, r²SCAN+rVV10 had the right sign in 8, and was off by 0.39 eV (72%) on average. The references are all one laboratory's, from growth that may not have reached equilibrium, and no compound was checked. RPBE has no dispersion term, so can put a state that dispersion binds, as it does a large adsorbed molecule, far too high. The methods' agreement is therefore also counted without it. "], "members": [{"member": "Ge", "note": "Its own record lists a doubt. The program warned of one of its states in HSE06-D3(BJ).", "r²SCAN+rVV10": -0.78, "HSE06-D3(BJ)": -0.6, "rev-vdW-DF2": -0.92, "RPBE": -0.8}, {"member": "Si", "note": "The program warned of one of its states in HSE06-D3(BJ).", "r²SCAN+rVV10": -0.56, "HSE06-D3(BJ)": -0.54, "rev-vdW-DF2": -0.55, "RPBE": -0.49}], "agreement": {"margin": 0.03, "all methods but RPBE": {"on_each_member's_sign": {"agree": 2, "disagree": 0}, "on_each_pair's_order": {"agree": 1, "disagree": 0}}, "all methods": {"on_each_member's_sign": {"agree": 2, "disagree": 0}, "on_each_pair's_order": {"agree": 1, "disagree": 0}}, "HSE06-D3(BJ) against r²SCAN+rVV10": {"on_each_member's_sign": {"agree": 2, "disagree": 0}, "on_each_pair's_order": {"agree": 1, "disagree": 0}, "mean_difference": 0.1, "mean_absolute_difference_as_percent_of_the_mean_size": 14.9, "mean_absolute_difference_in_changes_between_members_as_percent_of_their_mean_size": 72.7}, "rev-vdW-DF2 against r²SCAN+rVV10": {"on_each_member's_sign": {"agree": 2, "disagree": 0}, "on_each_pair's_order": {"agree": 1, "disagree": 0}, "mean_difference": -0.065, "mean_absolute_difference_as_percent_of_the_mean_size": 11.2, "mean_absolute_difference_in_changes_between_members_as_percent_of_their_mean_size": 68.2}, "RPBE against r²SCAN+rVV10": {"on_each_member's_sign": {"agree": 2, "disagree": 0}, "on_each_pair's_order": {"agree": 1, "disagree": 0}, "mean_difference": 0.025, "mean_absolute_difference_as_percent_of_the_mean_size": 6.7, "mean_absolute_difference_in_changes_between_members_as_percent_of_their_mean_size": 40.9}}}, {"quantity": "the segregation energy from a deep layer to the lowest site in the second outermost layer of the atoms that it replaces, with any cover left in place, in eV", "methods_and_checks": ["Plane-wave PAW DFT on slabs in the DFT code, with no zero-point terms. The structures were relaxed with r²SCAN+rVV10, and any other method is a single point on those. This sort of step missed our check against measurements. Against 6 measured segregation enthalpies on Si(001) and Ge(001), r²SCAN+rVV10 was off by 0.29 eV on average (53% of their mean size), and too low in 4. On the same structures the error was 0.30 eV (53%) in HSE06-D3(BJ), 0.26 eV (47%) in rev-vdW-DF2, 0.28 eV (51%) in RPBE. Of 9 differences over 0.3 eV between those cases, r²SCAN+rVV10 had the right sign in 8, and was off by 0.39 eV (72%) on average. The references are all one laboratory's, from growth that may not have reached equilibrium, and no compound was checked. RPBE has no dispersion term, so can put a state that dispersion binds, as it does a large adsorbed molecule, far too high. The methods' agreement is therefore also counted without it. "], "members": [{"member": "Ge", "note": "Its own record lists a doubt.", "r²SCAN+rVV10": -0.05, "HSE06-D3(BJ)": 0.07, "rev-vdW-DF2": -0.16, "RPBE": -0.07}, {"member": "Si", "note": "The program warned of one of its states in HSE06-D3(BJ).", "r²SCAN+rVV10": 0.01, "HSE06-D3(BJ)": 0.09, "rev-vdW-DF2": -0.02, "RPBE": 0.04}], "agreement": {"margin": 0.03, "all methods but RPBE": {"on_each_member's_sign": {"agree": 0, "disagree": 1, "too_close_to_tell": 1}, "on_each_pair's_order": {"agree": 0, "disagree": 0, "too_close_to_tell": 1}}, "all methods": {"on_each_member's_sign": {"agree": 0, "disagree": 1, "too_close_to_tell": 1}, "on_each_pair's_order": {"agree": 0, "disagree": 0, "too_close_to_tell": 1}}, "HSE06-D3(BJ) against r²SCAN+rVV10": {"on_each_member's_sign": {"agree": 0, "disagree": 1, "too_close_to_tell": 1}, "on_each_pair's_order": {"agree": 0, "disagree": 0, "too_close_to_tell": 1}, "mean_difference": 0.1, "mean_absolute_difference_as_percent_of_the_mean_size": 333.3, "mean_absolute_difference_in_changes_between_members_as_percent_of_their_mean_size": 66.7}, "rev-vdW-DF2 against r²SCAN+rVV10": {"on_each_member's_sign": {"agree": 1, "disagree": 0, "too_close_to_tell": 1}, "on_each_pair's_order": {"agree": 1, "disagree": 0}, "mean_difference": -0.07, "mean_absolute_difference_as_percent_of_the_mean_size": 233.3, "mean_absolute_difference_in_changes_between_members_as_percent_of_their_mean_size": 133.3}, "RPBE against r²SCAN+rVV10": {"on_each_member's_sign": {"agree": 1, "disagree": 0, "too_close_to_tell": 1}, "on_each_pair's_order": {"agree": 1, "disagree": 0}, "mean_difference": 0.005, "mean_absolute_difference_as_percent_of_the_mean_size": 83.3, "mean_absolute_difference_in_changes_between_members_as_percent_of_their_mean_size": 83.3}}}, {"quantity": "the segregation energy from a deep layer to a bare top site, whose covering atom goes to the gas as half a molecule, in eV", "methods_and_checks": ["Plane-wave PAW DFT on slabs in the DFT code, with no zero-point terms. The structures were relaxed with r²SCAN+rVV10, and any other method is a single point on those. This sort of step missed our check against measurements. Against 6 measured segregation enthalpies on Si(001) and Ge(001), r²SCAN+rVV10 was off by 0.29 eV on average (53% of their mean size), and too low in 4. On the same structures the error was 0.30 eV (53%) in HSE06-D3(BJ), 0.26 eV (47%) in rev-vdW-DF2, 0.28 eV (51%) in RPBE. Of 9 differences over 0.3 eV between those cases, r²SCAN+rVV10 had the right sign in 8, and was off by 0.39 eV (72%) on average. The references are all one laboratory's, from growth that may not have reached equilibrium, and no compound was checked. RPBE has no dispersion term, so can put a state that dispersion binds, as it does a large adsorbed molecule, far too high. The methods' agreement is therefore also counted without it. "], "members": [{"member": "Ge", "note": "Its own record lists a doubt.", "r²SCAN+rVV10": 1.07, "HSE06-D3(BJ)": 0.95, "rev-vdW-DF2": 0.65, "RPBE": 0.31}, {"member": "Si", "r²SCAN+rVV10": 1.2, "HSE06-D3(BJ)": 0.97, "rev-vdW-DF2": 1.03, "RPBE": 0.56}], "agreement": {"margin": 0.03, "all methods but RPBE": {"on_each_member's_sign": {"agree": 2, "disagree": 0}, "on_each_pair's_order": {"agree": 0, "disagree": 0, "too_close_to_tell": 1}}, "all methods": {"on_each_member's_sign": {"agree": 2, "disagree": 0}, "on_each_pair's_order": {"agree": 0, "disagree": 0, "too_close_to_tell": 1}}, "HSE06-D3(BJ) against r²SCAN+rVV10": {"on_each_member's_sign": {"agree": 2, "disagree": 0}, "on_each_pair's_order": {"agree": 0, "disagree": 0, "too_close_to_tell": 1}, "mean_difference": -0.175, "mean_absolute_difference_as_percent_of_the_mean_size": 15.4, "mean_absolute_difference_in_changes_between_members_as_percent_of_their_mean_size": 84.6}, "rev-vdW-DF2 against r²SCAN+rVV10": {"on_each_member's_sign": {"agree": 2, "disagree": 0}, "on_each_pair's_order": {"agree": 1, "disagree": 0}, "mean_difference": -0.295, "mean_absolute_difference_as_percent_of_the_mean_size": 26.0, "mean_absolute_difference_in_changes_between_members_as_percent_of_their_mean_size": 192.3}, "RPBE against r²SCAN+rVV10": {"on_each_member's_sign": {"agree": 2, "disagree": 0}, "on_each_pair's_order": {"agree": 1, "disagree": 0}, "mean_difference": -0.7, "mean_absolute_difference_as_percent_of_the_mean_size": 61.7, "mean_absolute_difference_in_changes_between_members_as_percent_of_their_mean_size": 92.3}}}]}